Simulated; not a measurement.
{"formula": "Li7IrO6", "space_group": "R3", "property": "magnetic ground state among collinear orders", "method": {"name": "r²SCAN", "program": "dft", "known_error": "On insulators without a U in our tests, it told rightly whether a magnet has a net moment or is an antiferromagnet in 124 of 135, missed measured ordered moments by 0.4 μB on average, and gave an order to 9 of 22 that really have none. Its competing phases and elements may have used any of our builds. Put on one zero, their energies agreed within 0.13 meV per atom in nine of ten, but about one magnetic run in fifty ended in another state."}, "notes": ["The moments are spins alone, and a site's is that within a sphere whose radius is about 0.4 of its atom's shortest bond. That holds only a third to three quarters of a 4d or 5d ion's spin.", "A label such as O1 counts that element's sites, in the structure's order.", "The values with spin–orbit coupling rest on a further run, with no atom moved and the spins started along c. All the others leave it out.", "The magnetic orders were compared without spin–orbit coupling, which is strong on Ir, and can change which is lowest."], "caution": "Some of these results are doubtful; see the notes after them.", "values": {"magnetic_order": "antiferromagnetic", "kind_of_order_is_decided_in_this_method": true, "net_moment_μB_per_formula_unit": 0.0, "site_moments_μB": {"Ir": [0.82, -0.82], "O1": [0.17, -0.17, 0.09, -0.09, 0.04, -0.04], "O2": [0.16, -0.16, 0.07, -0.07, 0.04, -0.04]}, "with_spin_orbit": {"sizes_of_spin_moments_μB": {"Ir": 0.72, "O": {"from": 0.04, "to": 0.14}}}, "without_it_on_the_same_k_points": {"sizes_of_spin_moments_μB": {"Ir": 0.82, "O": {"from": 0.04, "to": 0.17}}}, "list_of_orders": [{"order": "parallel spins", "energy_meV_per_magnetic_atom": 0}, {"order": "the ground state's order (spins opposed in 2/3 of the Ir–Ir pairs at 5.51 Å and 2/3 at 5.70 Å)", "energy_meV_per_magnetic_atom": 3.7}, {"order": "spins opposed in 1/3 of the Ir–Ir pairs at 5.51 Å and 5/6 at 5.70 Å", "energy_meV_per_magnetic_atom": 6.7}, {"order": "spins opposed in 2/3 of the Ir–Ir pairs at 5.51 Å and 1/3 at 5.70 Å", "energy_meV_per_magnetic_atom": 8.3}]}, "structure": {"cell": {"a": 5.52, "c": 14.197}, "sites": [["Li", "3a", 0, 0, 0], ["Li", "9b", 0.0102, 0.6229, 0.4564], ["Li", "9b", 0.0116, 0.2848, 0.5682], ["Ir", "3a", 0, 0, 0.3461], ["O", "9b", 0.0461, 0.3743, 0.0944], ["O", "9b", 0.0528, 0.7007, 0.9317]], "relaxed_in": "r²SCAN", "starting_structure": "a calculated one from the Open Quantum Materials Database"}, "ground_state": {"method": "r²SCAN", "program": "dft", "energy_above_hull_meV_per_atom": 34}, "notes_on_the_results": {"notes": ["By their coarse meshes of k-points, the list's energies can be several meV off.", "Spins are opposed in 2/3 of the Ir–Ir pairs at 5.52 Å and in 2/3 at 5.71 Å. The spins form alternating (012) layers, 4.0 Å apart.", "This is the lowest state found from eight collinear starts. The list's distances and energies, per Ir, are from rougher runs with fewer k-points, on the structure to which parallel spins first relaxed. With the two compared states relaxed and with the full k-points, this state lies 11.4 meV per Ir below parallel spins. The list leaves out further states, from +12.4 up. In the list, the states at 0 and +8.3 are metals.", "The starting structure's symmetry leaves electrons in a partly filled degenerate level, which this order's lower symmetry splits. Parallel spins weren't found with the same distortion, so the small difference between the two may hold more than a coupling of the spins.", "In its magnetic order, a distortion strains the crystal by up to 1.8% and shifts atoms by up to 0.07 Å, which is averaged out in the structure that is given. Before that averaging, Ir has 6 O at 1.93 to 2.05 Å.", "Without a U, the gap in r²SCAN of a compound with moments on an open d shell can be several times too narrow.", "By the formula's charges, its Ir has four 5d electrons, and in an octahedron spin–orbit coupling usually leaves such an ion with no moment (J = 0). So the real crystal may well have no moments on Ir, and no order of them. In our tests K₂OsBr₆ and Ba₂YIrO₆ kept their moments even with the coupling, though both are really non-magnetic (Warzanowski et al., doi:10.1103/PhysRevB.108.125120, 2023; and Hammerath et al., arXiv:1707.06027, 2017)."]}}